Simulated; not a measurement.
{"formula": "Mg3Ag4Al2", "space_group": "C2/m", "property": "plasma frequency and Fermi velocity", "method": {"name": "r²SCAN", "program": "The DFT code and BoltzTraP2 26.3.1", "known_error": "In our tests on 28 metals, its plasma frequencies missed the measured ones by 13% in the median and were mostly too high, most of all in the magnets Fe and FeSn, at 1.7 and 2.6 times the measured."}, "notes": ["BoltzTraP2 interpolated the bands from 951 irreducible k-points. The sums over the Fermi surface are at 300 K, without spin–orbit coupling. The plasma frequency is Drude's, unscreened. All electrons are taken to have one mean free path λ, which isn't calculated. Correlations that make electrons heavier are left out."], "values": {"plasma_frequency_eV": 5.97, "rms_fermi_velocity_1e5_m_per_s": 10.4, "resistivity_times_mean_free_path_1e-16_ohm_m2": 14.9, "lowest_plasma_frequency_eV": 5.52, "highest_plasma_frequency_eV": 6.28, "resistivity_times_mean_free_path_along_best_axis_1e-16_ohm_m2": 13.3, "resistivity_times_mean_free_path_along_worst_axis_1e-16_ohm_m2": 18.1}, "structure": {"cell": {"a": 8.244, "b": 4.544, "c": 8.634, "beta": 95.39}, "sites": [["Mg", "2a", 0, 0, 0], ["Mg", "4i", 0.3728, 0, 0.2291], ["Ag", "4i", 0.0536, 0, 0.3399], ["Ag", "4i", 0.3131, 0, 0.8952], ["Al", "4i", 0.2681, 0, 0.5908]], "relaxed_in": "r²SCAN", "starting_structure": "a calculated one from the Alexandria database"}, "ground_state": {"method": "r²SCAN", "program": "dft", "energy_above_hull_meV_per_atom": 32, "magnetic_order": "none"}, "notes_on_the_results": {"notes": ["The plasma frequency is 6.28 eV at 19° from a, 6.09 along b and 5.52 at 19° from the normal to the ab plane, with a root mean square of 5.97. On their own k-mesh, these sums have 0.23 states per eV and atom at the Fermi level.", "The resistivity times λ is 13.3 × 10⁻¹⁶ Ω m² at 21° from [10−1], 14.3 along b and 18.1 at 19° from [101], with a harmonic mean of 14.9."]}, "run_times": {"this_property": ["r²SCAN single point with band energies, 5 runs (9 atoms, 300 k-points): from 9 s (bands at 138 k-points) to 30 s (bands at 951 k-points) on 16 vCPUs (AMD EPYC), summing to 81 s.", "BoltzTraP2, band interpolation and Boltzmann transport, 3 runs (9 atoms, 6 bands): from 11 s (138 irreducible k-points) to 16 s (951 irreducible k-points) on 4 vCPUs (AMD EPYC), summing to 40 s.", "Together these used 24 vCPU-minutes."]}}